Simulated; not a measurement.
{"property": "core-level binding energies and their shifts (XPS)", "surface": "Ir(111), with a quarter layer of O in fcc hollows (2×2)", "species": "acetone (acetone), adsorbed whole. Its O is bonded to 1 Ir of the surface.", "structure_from": "r²SCAN+rVV10 in our DFT code relaxed it, after a search with a learned potential. It's the lowest structure found in which the adsorbate stays whole, and its reactions, which may lead lower, weren't searched for. In that functional it lies at -1.15 eV from the clean slab and the free adsorbate.", "series": ["Core levels after adsorption of acetone on metals with adsorbed O, changing the metal, with its usual cover of O"], "slab": "The slab was cut from the bulk crystal, with 4 atomic layers. The lowest 2 are held at the bulk's places. Here its cell has 64 Ir, 5 O, 3 C and 6 H in all, on 1.02 nm², which makes 0.98 of the added species per nm².", "definition": "A binding energy is the energy that takes one electron out of that atom's core shell, with the other electrons relaxed and the nuclei held, as in the main line of an X-ray photoelectron spectrum (XPS). It counts from the Fermi level. For a shift from a gas, the clean face's work function is added. A shift is this line less the other, so that a positive one is a higher binding energy. Its initial-state part is the change in the depth of the shell's Kohn–Sham level without a hole, and its final-state part is the rest, which is negative where the hole is better screened. Satellites, multiplets and vibrations are left out.", "method": "Plane-wave PAW DFT in VASP 6.6.1, in r²SCAN, RPBE and PBEsol, all on that one structure, with a cutoff of 450 eV, real-space projectors, Gaussian smearing of 0.15 eV, a shifted 3×3 mesh, and the Coulomb kernel cut off across the vacuum. The PAW files are Ir, O, C and H. Each energy is the difference of two self-consistent total energies, with and without the hole (ΔSCF). The hole is spherical and has no spin, and the rest of the core is frozen. The runs have no spin. The electron goes to the Fermi level. Our own classical correction, for a charge and its mirror image with the calculated dipole, takes out the repulsion of the hole's periodic images. Charges are Bader's, from critic2, and count the hole's own. They're only a rough guide to a shift, since a hole makes its atom's basin swell, and the border between two atoms of one element moves easily. So a species' gain of Bader electrons overstates what the hole draws from the slab, most of all where its atom is bonded to the surface. A bond here is a distance within about 0.4 Å of the sum of two covalent radii.", "scale": "The calculation gives only differences, so each functional is made to match one measured line of each element, which no shift depends on: O 1s at 539.9 eV in H2O gas (as given by Ozaki et al., 2016); C 1s at 290.84 eV in CH4 gas (as given by Wang and Chong, 2025); Ir 4f7/2 at 60.8 eV from the Fermi level in iridium (as given by the X-Ray Data Booklet).", "known_errors": "Our lab check was on faces of metals, clean and with atoms or small molecules. r²SCAN missed 19 measured shifts of the substrate's own top atoms by 0.07 eV on average, or 20% of their mean size (RPBE by 0.06 eV and PBEsol by 0.06 eV), and by 0.1 at most, and had the right sign in 15 of the 15 of 0.2 eV or more. It missed 34 binding energies by 0.20 eV on average, or 0.05% (RPBE by 0.26 eV and PBEsol by 0.27 eV), and by 0.7 at most. In a change of those from one species or surface to another it missed by 0.29 eV, or 23% of the changes' mean size. That met our own marks. On the molecules by which we chose the PAW files, r²SCAN's shifts differed on average from those of all-electron PySCF, whose whole core relaxes, by 0.03 eV for O (2%; 8 molecules; 0.05 eV in the final-state part alone) and 0.05 eV for C (1%; 10 molecules; 0.03 eV in the final-state part alone). No all-electron calculation has tested the frozen core of Ir. In tests on Al, Cu or Ru, a line moved by 0.02 eV on average and 0.07 at most with the holes twice as far apart, at the same coverage (6 holes, in PBEsol); by 0.01 eV on average and 0.02 at most with a finer k-mesh (6 holes, in PBEsol); by 0.04 eV on average and 0.14 at most with a cutoff of 600 eV and exact projectors (6 holes, in r²SCAN). At the top of a tall species the holes' distance moved one by 0.11 eV. No thicker slab of a metal was tested. No shift of a surface species from a free molecule was checked against measurements, and such a one also has the error of the face's vacuum level. The lines are for this coverage, and include the field of the species in the other cells. In three PBEsol tests outside metals, a quarter of the coverage moved a line by 0.14 to 0.37 eV, or 14 to 27% of the species' change to the vacuum level. A line also depends on its structure: bonds 0.02 Å shorter moved one molecule's Hf 4f by 0.22 eV.", "substrate": {"about": "Its own lines are of a hole in a supercell of 64 atoms of the bulk crystal, at the slab's calculated lattice. The scales' crystals have lattices of their own, so even a pure metal's line can differ a little from the one that sets its scale.", "binding_energy_eV": {"Ir 4f7/2": {"r²SCAN": 60.81, "RPBE": 60.81, "PBEsol": 60.81}}, "clean_face's_work_function_eV": {"r²SCAN": 5.71, "RPBE": 5.47, "PBEsol": 5.73}, "work_function_with_the_species_in_r²SCAN_eV": 4.2}, "lines": [{"line": "O 1s", "atom": "O1", "which_is": "O in acetone, bonded to C, and to Ir of the surface", "atoms_like_it_with_itself": 1, "bond_lengths_ang": {"C": [1.24], "surface Ir": [2.12]}, "height_over_the_clean_face's_outermost_heavy_atom_ang": 0.9, "binding_energy_eV": {"r²SCAN": 531.96, "RPBE": 531.87, "PBEsol": 532.01}, "shifts": [{"from": "free acetone's O bonded to C", "eV": {"r²SCAN": -0.11, "RPBE": -0.41, "PBEsol": -0.14}, "initial-state_part_in_r²SCAN_eV": 3.16, "final-state_part_in_r²SCAN_eV": -3.27}], "in_r²SCAN": {"bader_charge_without_and_with_the_hole_e": [-1.14, -0.73], "species'_gain_of_bader_electrons_with_the_hole": 0.71, "correction_for_the_hole's_images_already_included_eV": -0.01}}, {"line": "C 1s", "atom": "C2", "which_is": "C in acetone, bonded to O and 2 C", "atoms_like_it_with_itself": 1, "bond_lengths_ang": {"O": [1.24], "C": [1.48, 1.49]}, "height_over_the_clean_face's_outermost_heavy_atom_ang": 2.0, "binding_energy_eV": {"r²SCAN": 286.01, "RPBE": 285.83, "PBEsol": 286.01}, "shifts": [{"from": "free acetone's C bonded to O and 2 C", "eV": {"r²SCAN": -1.98, "RPBE": -2.2, "PBEsol": -1.96}, "initial-state_part_in_r²SCAN_eV": 2.28, "final-state_part_in_r²SCAN_eV": -4.26}], "in_r²SCAN": {"bader_charge_without_and_with_the_hole_e": [0.88, -0.23], "species'_gain_of_bader_electrons_with_the_hole": 0.98, "correction_for_the_hole's_images_already_included_eV": 0.0}}, {"line": "C 1s", "atom": "C3", "which_is": "C in acetone, bonded to 3 H and C", "atoms_like_it_with_itself": 2, "bond_lengths_ang": {"H": [1.09, 1.09, 1.09], "C": [1.48]}, "height_over_the_clean_face's_outermost_heavy_atom_ang": 2.1, "binding_energy_eV": {"r²SCAN": 284.74, "RPBE": 284.75, "PBEsol": 284.68}, "shifts": [{"from": "free acetone's C bonded to 3 H and C", "eV": {"r²SCAN": -0.67, "RPBE": -0.85, "PBEsol": -0.72}, "initial-state_part_in_r²SCAN_eV": 1.53, "final-state_part_in_r²SCAN_eV": -2.2}], "in_r²SCAN": {"bader_charge_without_and_with_the_hole_e": [-0.03, -1.15], "species'_gain_of_bader_electrons_with_the_hole": 0.46, "range_of_the_like_atoms'_initial-state_shifts_from_this_one_eV": [0.0, 0.24], "correction_for_the_hole's_images_already_included_eV": -0.09}}, {"line": "Ir 4f7/2", "atom": "Ir4", "which_is": "surface Ir bonded to 9 Ir, and to O of the species", "atoms_like_it_with_itself": 1, "bond_lengths_ang": {"Ir": "2.72 to 2.74", "species O": [2.12]}, "height_over_the_clean_face's_outermost_heavy_atom_ang": -1.2, "binding_energy_eV": {"r²SCAN": 60.52, "RPBE": 60.52, "PBEsol": 60.54}, "shifts": [{"from": "the substrate's own line", "eV": {"r²SCAN": -0.29, "RPBE": -0.29, "PBEsol": -0.27}, "initial-state_part_in_r²SCAN_eV": -0.34, "final-state_part_in_r²SCAN_eV": 0.05}], "in_r²SCAN": {"bader_charge_without_and_with_the_hole_e": [0.16, 0.0], "correction_for_the_hole's_images_already_included_eV": 0.0}}], "agreement_of_the_functionals": {"shifts_whose_sign_they_agree_on": 4, "shifts_whose_sign_they_disagree_on": 0, "their_mean_span": "0.18 eV, or 24% of the shifts' mean size"}, "clean_face's_top_atoms'_binding_energies_in_r²SCAN_eV": ["O bonded to 3 Ir, 0.0 Å deep: 530.22", "Ir bonded to O and 9 Ir, 1.2 Å deep: 60.71", "Ir bonded to 9 Ir, 1.3 Å deep: 60.08", "Ir bonded to 12 Ir, 3.4 Å deep: 60.88"], "structure": {"about": "In Å, with z along the outward normal. The atoms with lines are numbered, and the rest of the species and the slab's nearest atoms follow.", "cell_ang": [[10.844, 0.0, 0.0], [-5.422, 9.391, 0.0], [0.0, 0.0, 22.0]], "atoms": ["O1 0.00 0.00 0.00", "C2 0.54 -0.31 1.07", "C3 1.78 -1.12 1.17", "Ir4 0.24 -0.18 -2.09", "C -0.11 0.18 2.32", "H -0.35 -0.68 2.96", "H 0.60 0.80 2.87", "H -1.01 0.74 2.09", "H 2.08 -1.26 2.21", "H 2.58 -0.63 0.61", "H 1.61 -2.09 0.70", "O 0.22 -3.30 -0.88", "O 2.93 1.40 -0.88", "Ir 0.23 -1.73 -4.33", "Ir 1.58 0.61 -4.33", "Ir -1.20 -2.50 -2.11", "Ir 1.64 -2.50 -2.12", "Ir 2.95 -0.23 -2.12", "Ir -1.12 0.61 -4.34", "Ir 1.53 2.22 -2.11", "Ir -2.50 -0.24 -2.11", "Ir -1.08 2.23 -2.11", "O -2.48 1.39 -0.90"]}, "run_times": ["the ground state of a slab in VASP, in PBEsol and then RPBE and then r²SCAN (78 atoms): 2,493 s on 16 vCPUs (Intel Xeon).", "a core hole of a slab in VASP, in PBEsol and then RPBE and then r²SCAN, 4 runs (78 atoms): 1,657 to 3,074 s each on 16 vCPUs (AMD EPYC, Intel Xeon)."]}